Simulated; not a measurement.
{"formula": "TaFeNi", "space_group": "Imma", "property": "electric field gradients and quadrupole couplings", "method": {"name": "r²SCAN", "program": "our DFT code", "known_error": "In our tests on 74 crystals, none a known magnet or with a U, 83 quadrupole couplings lay typically 10% from the measured ones, but small ones can be far off, and in four salts with nearly degenerate d orbitals Fe's Mössbauer splittings were mostly 1.6 to 3 times too large."}, "notes": ["The gradients are for atoms at rest. Vzz is the tensor's principal value of largest size. A coupling is the size of eQVzz/h, for the isotope's tabulated quadrupole moment Q (Stone, IAEA, INDC(NDS)-0833, 2021).", "Spin–orbit coupling is left out, which can move the gradients at and beside Ta. In our tests it moved some heavy elements' by next to nothing, and Bi's in Bi₂Se₃ by over half.", "The gradient at Ni is less sure than the known error says. In our repeats of gradients over 0.3 × 10²¹ V/m² that passed our other checks, our DFT code's and VASP's sizes differed by over a quarter at 17 of 48 sites of Ni and 12 of 44 of Ir, against 4% of all others.", "The remaining notes are on the crystal's structure and ground state.", "r²SCAN puts the magnetic metals Cr, Fe and Co too low in energy beside many of their compounds, so one that has been made can seem unstable, most of all where that element is among its competing phases.", "r²SCAN can give a metal moments that are too large, or that the real one lacks, and can choose the wrong order."], "caution": "Some of these results are doubtful; see the notes after them.", "values": {"sites": {"Ta": {"Vzz_1e21_V_per_m2": -3.91, "asymmetry": 0.49, "isotope": "181Ta", "quadrupole_coupling_size_MHz": 300, "highest_NQR_line_MHz": 62.6}, "Fe": {"Vzz_1e21_V_per_m2": -3.98, "asymmetry": 0.27}, "Ni": {"Vzz_1e21_V_per_m2": 1.49, "asymmetry": 0.6, "isotope": "61Ni", "quadrupole_coupling_size_MHz": 5.83, "highest_NQR_line_MHz": 3.09}}}, "structure": {"cell": {"a": 4.748, "b": 4.799, "c": 6.853}, "sites": [["Ta", "4e", 0, 0.25, 0.6235], ["Fe", "4c", 0.25, 0.25, 0.25], ["Ni", "4a", 0, 0, 0]], "relaxed_in": "r²SCAN", "starting_structure": "a calculated one from the Alexandria database"}, "ground_state": {"method": "r²SCAN", "program": "our DFT code", "energy_above_hull_meV_per_atom": 81, "magnetic_order": "antiferromagnetic"}, "notes_on_the_results": {"notes": ["By Löwdin's projections, Ni's d orbitals hold 8.75 electrons, and dxy + dx²−y² − (dxz + dyz)/2 − dz² is +0.01, with z along the axis of Vzz. These counts move charge from anions to cations, so they compare only between sites with like neighbours, and to about 0.03 electron. A positive imbalance makes Vzz more positive, but uneven p orbitals, which aren't counted, often outweigh it.", "At Ta and Fe, a coarser mesh of k-points may change the gradient by up to a quarter, or by 0.04 × 10²¹ V/m² where it is small.", "The gradients are those of the magnetic state, whose order, uneven filling of the orbitals or slight distortion can give a site a gradient or an asymmetry that the structure's symmetry forbids. Where it makes a site's atoms differ, the largest is given. Vzz runs from +1.25 to +1.49 at Ni. An NQR line leaves out the hyperfine field of that order, which would split it.", "The remaining notes are on the crystal's structure and ground state.", "In its magnetic order, a distortion strains the crystal by up to 0.3%, which is averaged out in the structure that is given."]}, "run_times": {"this_property": ["Our DFT code, r²SCAN single point with electric field gradients, 2 runs (12 atoms, spin-polarised): 43 s (576 k-points) and 1.7 min (1,200 k-points) on 16 vCPUs (Intel Xeon).", "Our DFT code, r²SCAN single point (12 atoms, 576 k-points, spin-polarised): 62 s on 16 vCPUs (Intel Xeon).", "Together these used 56 vCPU-minutes."]}}